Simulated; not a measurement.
{"formula": "CsNaTcCl6", "space_group": "P-31c", "property": "magnetic ordering temperature, exchange couplings and magnons", "method": {"name": "r²SCAN+rVV10 fit to collinear orders' energies, with a classical Monte Carlo", "program": "The DFT code and UppASD 6.0.2", "known_error": "On insulators in our tests, it came within a quarter of the measured ordering temperature for 8 of 17, and was mostly too high."}, "notes": ["These values belong to the calculated collinear order, which may well not be the real one, and another order would have others.", "The couplings are from the energies of collinear orders, with the relaxed crystal held. 9 runs were made, in cells of up to 36 atoms. The k-meshes have 8 to 32 points.", "The model leaves out anisotropy, which can hold a collinear order against a small gain.", "The Curie–Weiss temperature is much rougher than an ordering temperature, and can have the wrong sign where couplings compete.", "A coupling's neighbours are the number of such pairs that an atom of its first site has, on average.", "With the same couplings, quantum spins S would have mean-field and Curie–Weiss temperatures (S + 1)/S times as large as these classical ones.", "The remaining notes are on the crystal's structure and ground state.", "Without a U, the gap in r²SCAN+rVV10 of a compound with moments on an open d shell can be several times too narrow.", "r²SCAN+rVV10 can choose the wrong magnetic order, or give one to a crystal that really has none."], "caution": "Some of these results are doubtful; see the notes after them.", "values": {"neel_temperature_K": null, "mean_field_temperature_K": null, "curie_weiss_temperature_K": -12, "model_keeps_the_order": false, "magnon_bandwidth_meV": null, "mean_spins_with_what_they_induce_μB": {"Tc": 3.0}, "chief_couplings": [{"pair": "Tc–Tc", "distance_Å": 6.73, "neighbours": 6, "spins": "67% opposed", "J_meV": -0.5}, {"pair": "Tc–Tc", "distance_Å": 8.43, "neighbours": 6, "spins": "33% opposed", "J_meV": -0.03}]}, "structure": {"cell": {"a": 6.734, "c": 14.97}, "sites": [["Cs", "2b", 0, 0, 0], ["Na", "2c", "1/3", "2/3", 0.25], ["Tc", "2d", "2/3", "1/3", 0.25], ["Cl", "12i", 0.0429, 0.3864, 0.658]], "relaxed_in": "r²SCAN+rVV10", "starting_structure": "a calculated one from the Alexandria database"}, "ground_state": {"method": "r²SCAN+rVV10", "program": "dft", "energy_above_hull_meV_per_atom": 74, "magnetic_order": "antiferromagnetic"}, "notes_on_the_results": {"notes": ["They are fitted to E = −Σ J e·e over pairs of unit vectors, so a positive J favours parallel spins. There are 2 couplings, out to 8.4 Å, which take in those of longer bonds. The fit misses the energies by 0.05 meV per spin, where those energies span 2.1 meV per spin. So large a misfit could hide weak couplings that matter, so the results are rough.", "All of one atom's couplings add up to: Tc +0.96 meV. In such a sum each counts as positive where it favours this order. In the model, parallel spins lie 2.1 meV per spin above this order, with the structure held.", "Cooled in UppASD, the model ends in a spiral or canted state, 0.28 meV per spin below this order. That gain is 36.7% of the cooled state's energy. In that state the Tc–Tc pairs at 6.73 Å that are parallel in this order have a mean cosine of −0.50, and the Tc–Tc pairs at 6.73 Å that are opposed in this order have a mean cosine of −0.50.", "In a classical Monte Carlo (UppASD) the cooled state orders at 1.8 K, against 5.9 K in mean field. Since that state isn't the collinear order that was calculated, neither of its temperatures is given as a value. In two directions or three the order has next to no stiffness against a slow twist, since its couplings are weak there, or cancel. The Monte Carlo's figure then rests on what little holds the order together, and on the shape of the sample that was simulated, so it isn't given as a value. Whether and where the real crystal orders would also depend on quantum fluctuations and on the anisotropy, which is left out."]}, "run_times": {"this_property": ["r²SCAN+rVV10 single point, 9 runs (spin-polarised): from 13 s (18 atoms, 32 k-points) to 38 s (36 atoms, 12 k-points) on 16 vCPUs (Intel Xeon), summing to 3.3 min.", "UppASD, classical Heisenberg Monte Carlo temperature scan with the model's ground state (4 spins and 24 couplings per cell, supercells of some thousands of spins): 49 s on 16 vCPUs (Intel Xeon).", "Together these used 65 vCPU-minutes."]}}